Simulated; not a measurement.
{"formula": "Cu11Sb3", "space_group": "Amm2", "property": "Seebeck coefficient against doping and temperature", "of": {"carriers": "holes"}, "method": {"name": "Boltzmann equation at a constant relaxation time, on r²SCAN's bands with spin–orbit coupling", "program": "The DFT code and BoltzTraP2 26.3.1", "known_error": "In our tests on six undoped semimetals at 300 K, it had the wrong sign in four, and missed the measured coefficients by 9 to 177 μV/K. In later tests with the DFT code on ScAs and WSi₂, whose bands overlap by over 1 eV, it had the right signs, and missed their small coefficients by up to 7 μV/K. Our only test on a doped crystal whose bands overlap by over 0.1 eV in r²SCAN was Cu₃SbSe₄, which is really a semiconductor, and there it missed measured coefficients by up to 340 μV/K."}, "notes": ["Each mass is that of one parabolic band with as many holes and the same conductivity or Seebeck coefficient. Those are of the holes alone, and count the undoped crystal's own among them.", "The values without an axis are for grains of all orientations side by side.", "While one sign of carrier conducts, the coefficient depends on how the relaxation time changes with energy, and not on its length. The second set of values has scattering in proportion to the density of states, which in doped crystals missed measurements by more, nearly always falling short, and sometimes had the wrong sign. Among undoped semimetals it had the measured sign in CoSi, NbP, NbAs, TaAs and ScAs, but on r²SCAN's bands not in Fe₂VAl.", "Doping only moves the Fermi level in the static crystal's bands, which is crude at 10²¹ per cm³. Phonon drag and polarons are left out, and whether the crystal can be so doped or so heated isn't calculated."], "caution": "Some of these results are doubtful; see the notes after them.", "values": {"seebeck_coefficient_microvolt_per_K": null}, "structure": {"cell": {"a": 4.24, "b": 19.103, "c": 4.833}, "sites": [["Cu", "2a", 0, 0, 0], ["Cu", "4d", 0, 0.0738, 0.4439], ["Cu", "4d", 0, 0.2137, 0.4561], ["Cu", "4e", 0.5, 0.0729, 0.1441], ["Cu", "4e", 0.5, 0.1473, 0.594], ["Cu", "4e", 0.5, 0.2206, 0.1479], ["Sb", "2b", 0.5, 0, 0.6304], ["Sb", "4d", 0, 0.1467, 0.955]], "relaxed_in": "r²SCAN", "starting_structure": "a calculated one from the Materials Project"}, "ground_state": {"method": "r²SCAN", "program": "dft", "energy_above_hull_meV_per_atom": 86, "magnetic_order": "none"}, "notes_on_the_results": {"notes": ["The interpolation misses further points by about 24 meV and puts a band edge 52 meV beyond every calculated level, which is more than our check allows. So the figures are only a guide, and aren't counted as this crystal's values.", "The undoped crystal's own electrons and holes change the coefficient by 10 μV/K or more up to 10²¹ per cm³ at 300 K, up to 10²¹ at 600 K and up to 10²¹ at 900 K, and the second set's often at heavier doping and lower temperature too. Those values hang on the overlap, and on giving electrons and holes the same relaxation time. r²SCAN can close a real gap.", "The bands have an overlap of 2.79 eV, against an overlap of 2.73 eV without spin–orbit coupling. A narrow gap or an overlap can change much with the method, and these results with it.", "Within 0.3 eV of their top, the valence bands have maxima at a point near k = (0.06, 0.08, 0.32) (4 valleys, in one spin–orbit branch), at a point near k = (0.05, 0, 0.48) (4 valleys, in one spin–orbit branch, 0.01 eV lower), at a point near k = (0.05, 0, 0.45) (4 valleys, in one spin–orbit branch, 0.05 eV lower) and at a point near k = (0, 0.99, 0.15) (2 valleys, 0.24 eV lower). Here k is in the reciprocal axes of the conventional cell. Valleys with a barrier of under 15 meV between them count as one. Where the coupling parts the spins, a valley that is named for a point may lie beside it.", "BoltzTraP2 interpolated the bands from 810 k-points that symmetry leaves distinct, and misses further points in and around the overlap by about 24 meV.", "If the real crystal has a gap, even HSE06 may leave it too narrow or closed, since the structure was relaxed without one, which can move the bonds that set it.", "The undoped values hang on the overlap, and the coefficient above all on the assumption that electrons and holes have the same relaxation time. At 300, 600 and 900 K the two sets disagree even in its sign, so the bands alone don't settle it.", "The highest power factor is sought among the dopings of 10¹⁷ to 10²¹ per cm³ that give the coefficient the carriers' own sign, and leave the Fermi level within 0.5 eV of the overlap. At 300, 600 and 900 K it is still rising at one of those limits. At 300, 600 and 900 K its coefficient is under 100 μV/K in size, so the carriers' own conduction of heat would leave a poor thermoelectric."]}, "run_times": {"this_property": ["r²SCAN+SOC single point with band energies, 7 runs (14 atoms, 270 k-points): from 2.0 min (bands at 49 k-points) to 4.1 min (bands at 131 k-points) on 16 vCPUs (Intel Xeon), summing to 21 min.", "BoltzTraP2, band interpolation and Boltzmann transport (14 atoms, 56 bands, 810 irreducible k-points): 45 s on 4 vCPUs (AMD EPYC).", "BoltzTraP2, band interpolation and search for valleys (14 atoms, 56 bands, 810 irreducible k-points): 19 s on 4 vCPUs (AMD EPYC).", "Together these used 5.7 vCPU-hours."]}}